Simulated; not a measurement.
{"formula": "La3Pt4Al7", "space_group": "C2/m", "property": "orbital make-up of the electronic states", "method": {"name": "r²SCAN, with Löwdin's projections of the states", "program": "our DFT code", "known_error": "In our tests on 61 crystals, our DFT code and VASP agreed within 0.05 eV on a centre and 1 point on a share nine times in ten, but another choice of orbitals often changes a share by 10 to 60% of itself, and typically moves a centre by 0.1 eV, or by 0.3 for an early metal's d and 0.7 for a metal's p."}, "notes": ["Our DFT code projects the states on free atoms' orbitals, made orthogonal by Löwdin's method, and our own script averages over energy, so counts and shares are approximate.", "A shell's centre is the mean energy of the middle 80% of its filled states, over all its element's atoms, and its marks are the means around their 10% and 90% points. Its count includes its share of the bonds, so a formally empty shell has one too.", "Energies are from the Fermi level, and states are counted down to −12 eV, or −17 for La 5d and Al 3p. A shell may have gaps between its marks, so its centre is a mean and needn't be a level. Weight in a distant band can pull a mark far out, and the centre too.", "Densities of states are of both spins, and are converged to about 5%, except beside narrow peaks and in dips. Those at the Fermi level are averaged over about 0.1 eV, so beside a steep edge they take in its tail.", "The rest of the states lies in shells that aren't named, such as most elements' outer s, or in no orbital, as between the atoms. Most metals' empty p shells aren't projected on, so their neighbours' counts and shares take in part of that weight.", "The d shell of La is wide enough to take in part of the neighbours' states, so its weight in the filled states and at the Fermi level can be too high.", "The f shell of La is empty in the free atom, so its count is mixed in from other states, and its weight in the filled states and at the Fermi level depends much on the projection.", "These states are calculated without spin–orbit coupling, which would split Pt 5d."], "values": {"filled_shells": {"La 5d": {"electrons_per_atom": 2.3, "centre_eV": -2.77, "lower_mark_eV": -6.4, "upper_mark_eV": -0.3}, "La 4f": {"electrons_per_atom": 0.2, "centre_eV": -2.16, "lower_mark_eV": -4.7, "upper_mark_eV": -0.3}, "Pt 5d": {"electrons_per_atom": 9.0, "centre_eV": -3.86, "lower_mark_eV": -5.2, "upper_mark_eV": -2.4}, "Al 3p": {"electrons_per_atom": 2.1, "centre_eV": -3.27, "lower_mark_eV": -7.6, "upper_mark_eV": -0.5}}, "states_at_the_fermi_level_per_eV_per_atom": 0.48, "mean_states_per_eV_per_atom_in_ranges_from_the_fermi_level": {"−1.5 to 0 eV": 0.5, "−0.3 to 0 eV": 0.48, "0 to 0.3 eV": 0.48, "0 to 1.5 eV": 0.44}, "shares_at_the_fermi_level_percent": {"Al 3p": 41, "La 5d": 32, "Pt 5d": 11, "La 4f": 4, "the rest": 13}, "states_at_the_fermi_level_per_eV_per_atom_of_its_element": {"La 5d": 0.72, "La 4f": 0.079, "Pt 5d": 0.18, "Al 3p": 0.4}}, "structure": {"cell": {"a": 15.973, "b": 4.346, "c": 9.635, "beta": 124.55}, "sites": [["La", "2a", 0, 0, 0], ["La", "4i", 0.3086, 0, 0.3043], ["Pt", "4i", 0.118, 0, 0.8465], ["Pt", "4i", 0.3415, 0, 0.7157], ["Al", "2c", 0, 0, 0.5], ["Al", "4i", 0.1565, 0, 0.426], ["Al", "4i", 0.3198, 0, 0.9761], ["Al", "4i", 0.4957, 0, 0.7066]], "relaxed_in": "r²SCAN", "starting_structure": "a calculated one from the Alexandria database"}, "ground_state": {"method": "r²SCAN", "program": "our DFT code", "energy_above_hull_meV_per_atom": 50, "magnetic_order": "none"}, "notes_on_the_results": {"notes": ["Within 1.5 eV of the Fermi level the density of states, per eV and atom and averaged over about 0.1 eV, is highest (0.58) at −1.00 eV. Within 1.5 eV of the Fermi level it is lowest (0.33) at the upper end of that range."]}, "run_times": {"this_property": ["Our DFT code, r²SCAN single point with density of states (14 atoms, 9×9×9 k-mesh, 17×17×17 k-mesh for the density of states): 4.0 min on 16 vCPUs (AMD EPYC)."]}}